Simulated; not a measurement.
{"formula": "CaMg(AsO4)F", "space_group": "C2/c", "property": "point defect", "of": {"defect": "F vacancy"}, "method": {"name": "DD-RSH-CAM supercell at one k-point, with the atoms held where r²SCAN left them after a search in PBEsol, and corrected for its size", "program": "VASP 6.6.1, with our DFT code for the band gap and the permittivities, and pydefect 0.10.1 for the correction", "known_error": "Seven anion vacancies' levels were 0.2 eV from measured ones on average."}, "notes": ["Charges from +1 to −1 were calculated, in a supercell of 80 atoms whose images lie 10.0 Å apart. There, at one mean-value k-point, away from Γ, VASP relaxed seven defect structures with PBEsol, and then, with r²SCAN, the best at each charge that the defect held. A relaxation stops, often at its first step in the second functional, once it is predicted to gain under 4 meV more in the first or 8 meV in the second, and that gain is counted. One that runs out of steps may have up to 50 meV left. The size correction (after Kumagai and Oba) uses a static permittivity of 7.9 to 15.1 by axis.", "In our tests on nine oxides of Zn, Cd or main-group metals, DD-RSH-CAM's gap was always wider than the measured one, by 0.7 eV on average. So this gap may be too wide, and levels may lie nearer one edge or both than is given.", "The remaining notes are on the crystal's structure and ground state.", "The gap in r²SCAN is typically 20 to 30% too narrow, by our tests."], "caution": "Some of these results are doubtful; see the notes after them.", "structure": {"cell": {"a": 6.698, "b": 8.944, "c": 7.066, "beta": 113.42}, "sites": [["Ca", "4e", 0, 0.3322, 0.25], ["Mg", "4a", 0, 0, 0], ["As", "4e", 0, 0.6787, 0.25], ["O", "8f", 0.1133, 0.2152, 0.6203], ["O", "8f", 0.179, 0.438, 0.9231], ["F", "4e", 0, 0.0818, 0.25]], "relaxed_in": "r²SCAN", "starting_structure": "a calculated one from the Materials Project"}, "values": {"host_band_gap_eV": 8.84, "stable_charges": [1, -1], "transition_levels": [{"charges": "+1/-1", "above_valence_band_eV": 6.08, "below_conduction_band_eV": 2.76}]}, "ground_state": {"method": "r²SCAN", "program": "our DFT code", "energy_above_hull_meV_per_atom": 0, "magnetic_order": "none"}, "notes_on_the_results": {"notes": ["VASP then ran DD-RSH-CAM on three of the defect's structures and on the perfect cell, with the atoms held. Those are the states that were stable in r²SCAN or might become so, and the hybrid hasn't tested any other charge. The valence-band top is the perfect cell's highest level, moved by r²SCAN's step from its k-point to the true top, and the gap of 8.8 eV is DD-RSH-CAM's by our DFT code. DD-RSH-CAM's share of exact exchange falls from 100% at short range to 36% at long range, which is the inverse of the crystal's electronic permittivity, and is half way between at 0.3 Å.", "As the Fermi level rises through the gap, the defect's charge goes from +1 to −1. (+1/−1) lies 6.08 eV above the valence-band top and 2.76 eV below the conduction-band bottom. It takes more than one electron at once (negative U), and there the charge 0 lies 1.02 eV higher.", "Counting from the valence-band top, the study from r²SCAN's energies, in HSE06's gap of 6.3 eV, has (+1/−1) at 4.11 eV. That puts (+1/−1) 2.20 eV below HSE06's conduction-band bottom.", "At a charge of +1, its 2 nearest Mg (at first 1.91 Å away) move about 0.15 Å outwards, and its nearest Ca (at first 2.24 Å away) moves about 0.15 Å outwards. At a charge of −1, one O atom nearby moves 2.5 Å, into the empty site, and then has 2 Mg at 1.86 to 1.91 Å and 1 Ca at 2.11 Å.", "At a charge of −1, DD-RSH-CAM leaves a force of 1.6 eV/Å, net of any in the perfect cell, on an atom, so that state might gain up to some tenths of an eV by relaxing.", "At a charge of −1 it has in effect become O on F's site beside a vacancy of O. No barrier to that change was calculated, so a plain vacancy may persist, with other levels. Only the nearest neighbours are listed, so longer bonds may be left out.", "The remaining notes are on the crystal's structure and ground state.", "The crystal's relaxation began in space group Cc with 16 atoms in the primitive cell, and ended within 0.03 Å of the higher symmetry of space group C2/c."]}, "run_times": {"this_property": ["Our DFT code, r²SCAN DFPT permittivity and Born charges with their ground state (16 atoms, 48 k-points, further k-points of its own for the field's response): 13 s on 16 vCPUs (AMD EPYC).", "Our DFT code, RPA@r²SCAN dielectric matrix at one q-point with its ground state (16 atoms, 3 k-points, 810 empty bands, 150 eV screening cutoff): 15 s on 16 vCPUs (AMD EPYC).", "Our DFT code, DD-RSH-CAM single point (16 atoms, 30 k-points): 33 s on 16 vCPUs (Intel Xeon).", "Our DFT code, r²SCAN single point (16 atoms, 48 k-points): 9 s on 4 vCPUs (AMD EPYC).", "Our DFT code, HSE06 single point (16 atoms, 30 k-points): 26 s on 16 vCPUs (AMD EPYC).", "Our DFT code, r²SCAN single point with band energies (16 atoms, 120 k-points, bands at 4 k-points): 17 s on 4 vCPUs (AMD EPYC).", "Our DFT code, r²SCAN DFPT Γ-point phonons, permittivity and Born charges with their ground state (16 atoms, 48 k-points, further k-points of its own for the field's response): 34 s on 16 vCPUs (AMD EPYC).", "pydefect, finite-size charge corrections, 8 runs: 2 to 3 s each on 4 vCPUs (AMD EPYC), summing to 21 s.", "Its runs, timed or not, include those on the perfect crystal, and the semilocal search for the defect's structures."]}}